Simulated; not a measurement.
{"property": "adsorption energy", "adsorbate": "Ta(NtBu)(NEt2)3", "adsorbate_name": "(tert-butylimido)tris(diethylamido)tantalum", "adsorbate_formula": "C16H39N4Ta", "surface": "bare α-Al₂O₃(0001)", "series": ["Adsorption of compounds of Ta on bare α-Al₂O₃(0001), changing the ligands", "Adsorption of Ta(NtBu)(NEt2)3 on bare oxides, changing the oxide", "Adsorption of Ta(NtBu)(NEt2)3 on α-Al₂O₃(0001), changing how the surface is ended"], "definition": "The energy of the slab with one adsorbate, less those of the relaxed clean slab and the free adsorbate, so that a negative one means binding. It has no zero-point, thermal or spin–orbit term.", "method": "Plane-wave PAW DFT, with a dipole correction and Gaussian smearing of 0.01 eV, extrapolated to none. r²SCAN+rVV10 relaxed the slabs at a cutoff of 570 eV with the Γ point. rev-vdW-DF2, RPBE-D3, HSE06-D3 and ωB97M-V are self-consistent single points on those structures, at 510 eV (570 for ωB97M-V). D3 is the dftd3 library's, with zero damping for RPBE and Becke–Johnson damping for HSE06. The free adsorbate is in a box, at Γ, relaxed from a conformer that the learned potential OrbMol chose. The DFT code's cutoffs are the middle of a smooth edge, and its single points have its search for lower electronic states. The slab's runs have no spin, and that with the adsorbate was tested for a magnetic state.", "slab": "The slab was cut from the bulk crystal, with 4 Al–O₃–Al layers, of which the lowest is held. Its back is bare and relaxed. Its cell has 56 Al and 84 O, and one adsorbate on one side, which is 0.73 per nm².", "search": "The learned potential PET-MAD with D3 and another learned potential proposed poses from 240 starts and 48 further moves. DFT took a few steps in 10 trials, and went on to relax 2. The search was for the whole molecule, and didn't look for its reactions, whose products may lie much lower. Starts were put in contact, so a barrier may lie between the gas and a structure here.", "known_errors": "Against 25 measured energies of small molecules on bare MgO, TiO₂ and ZnO, r²SCAN+rVV10 passed our check. It missed them by 0.12 eV on average (20% of their mean), always binding too strongly, and changes between like cases by 0.08 eV (23%). The other methods' errors in the energies were 9% in rev-vdW-DF2, 17% in RPBE-D3, 24% in HSE06-D3 and 19% in ωB97M-V. None of those adsorbates had Ta, so this case counts as unchecked. In 76 adsorptions of molecules on silicon and, less often, its oxide and nitride, mostly weak ones, the mean differences from our values corrected to CCSD(T) were 8% (0.05 eV) for r²SCAN+rVV10, 10% for rev-vdW-DF2, 12% for ωB97M-V, 15% for RPBE-D3 and 17% for HSE06-D3. In 70 random cases, two searches that were at least as thorough as this one differed by over 0.05 eV in five (by up to 1.2 eV, or about 50%), and in a sixth only one of them found a minimum with the molecule whole. So a lower structure is missed in a few per cent or more. In 25 cases, 1.3 to 2 times the area moved the energy by 0.02 eV on average (1%), and 0.19 at most. In 27 cases on nine crystalline faces, a slab half as thick again moved it by 0.01 eV on average (1%) and 0.08 at most, but on rutile TiO₂(110) the thickness moved it by up to 0.3 eV (12%).", "notes": ["Relaxed again without the slab, the molecule ended 0.01 eV below its first form in r²SCAN+rVV10, and the energies count from that lower one, which needn't be the lower in the other functionals."], "doubts": ["Some of these results are doubtful; see the notes after them."], "adsorption_energy_eV": {"r²SCAN+rVV10": -3.99, "rev-vdW-DF2": -3.43, "RPBE-D3": -3.74, "HSE06-D3": -4.41, "ωB97M-V": -4.26}, "agreement": "The 5 functionals agree on the sign. They span 0.98 eV, or 25% of r²SCAN+rVV10's value.", "in_r²SCAN+rVV10": {"geometry": {"about": "A bond here is a distance within 0.4 Å of the sum of two covalent radii, or 0.3 Å with H.", "binding": "Its Ta is bonded to 1 O of the surface; 2 of its N are each bonded to 1 Al of the surface.", "bonds_to_the_surface": {"adsorbate Ta (which had bonds to 4 N) to surface O (which had bonds to 3 Al)": {"ang": [2.18], "bond_index_ICOBI": [0.46]}, "adsorbate N (which had bonds to 2 C and 1 Ta) to surface Al (which had bonds to 3 O)": {"ang": [1.88, 1.9], "bond_index_ICOBI": [0.55, 0.52]}}, "height_of_its_lowest_N_over_the_outermost_Al_and_O_ang": 2.3, "its_most_changed_bonds_free_and_adsorbed_ang": {"Ta–N": [[1.995, 2.366], [1.999, 2.304], [1.995, 1.974], [1.778, 1.78]], "C–N": [[1.459, 1.496], [1.46, 1.489], [1.455, 1.477], [1.435, 1.455]], "C–H": [[1.092, 1.109], [1.102, 1.094], [1.1, 1.092], [1.1, 1.092]]}, "largest_move_in_the_slab_but_for_H_ang": {"Al": 0.46}, "shortest_distance_to_its_periodic_images_ang": 3.26}, "parts_of_the_energy_eV": {"straining_the_slab": 1.65, "straining_the_adsorbate": 4.15, "between_its_periodic_images_without_the_slab": -0.1, "joining_the_two_in_those_shapes": -9.69}, "rVV10's_term_within_the_whole_eV": -1.41, "bader_charges_e": {"net_on_the_adsorbate's_atoms": -0.1, "at_its_closest_bonds_before_and_after": {"adsorbate Ta (which had bonds to 4 N)": [2.5, 2.55], "surface O (which had bonds to 3 Al)": [-1.71, -1.62], "adsorbate N (which had bonds to 2 C and 1 Ta)": [-1.25, -1.42], "surface Al (which had bonds to 3 O)": [2.55, 2.56]}}, "dipole_of_the_free_adsorbate_debye": 1.69, "shift_of_the_vacuum_level_on_adsorption_eV": -0.81, "other_relaxed_structures": [{"binding": "2 of its N are each bonded to 1 Al of the surface.", "closest_bonds": ["adsorbate N (which had bonds to 2 C and 1 Ta) to surface Al (which had bonds to 3 O), 1.93 Å", "adsorbate N (which had bonds to 2 C and 1 Ta) to surface Al (which had bonds to 3 O), 1.94 Å"], "energy_from_the_same_zero_eV": -3.71}], "structure": {"about": "In Å, from the slab's nearest atom, with z along the outward normal.", "cell_ang": [[12.576, 0.0, 0.0], [-6.288, 10.891, 0.0], [0.0, 0.0, 31.0]], "adsorbate": ["Ta -1.75 -1.64 1.90", "C 1.20 -3.13 4.31", "C 0.22 -3.77 3.31", "C 1.04 -4.42 2.18", "C -0.48 -4.91 4.05", "N -0.72 -2.81 2.77", "H 1.94 -2.50 3.84", "H 1.72 -3.93 4.85", "H 0.65 -2.54 5.04", "H 1.83 -5.07 2.56", "H 1.52 -3.64 1.56", "H 0.33 -5.07 1.63", "H -1.20 -5.42 3.41", "H -0.99 -4.55 4.94", "H 0.27 -5.64 4.37", "C 2.44 0.33 2.46", "C 1.13 -0.47 2.57", "N -0.07 0.03 1.87", "C -0.58 1.31 2.41", "C 0.32 2.55 2.32", "H 2.47 1.20 3.10", "H 2.63 0.64 1.43", "H 3.26 -0.33 2.76", "H 0.88 -0.60 3.63", "H 1.33 -1.45 2.16", "H -0.87 1.15 3.45", "H -1.48 1.54 1.85", "H 1.05 2.60 3.13", "H -0.32 3.44 2.43", "H 0.83 2.63 1.37", "C -6.14 -3.24 2.23", "C -4.89 -2.36 2.25", "N -3.61 -2.98 1.77", "C -3.47 -4.34 2.36", "C -3.56 -4.36 3.88", "H -6.99 -2.60 2.47", "H -6.11 -4.03 2.98", "H -6.32 -3.68 1.25", "H -4.73 -1.99 3.26", "H -5.08 -1.49 1.61", "H -4.25 -4.99 1.95", "H -2.52 -4.75 2.01", "H -4.55 -4.08 4.23", "H -3.34 -5.36 4.26", "H -2.84 -3.66 4.31", "C -3.69 -0.98 5.58", "C -2.43 -0.66 4.78", "N -2.62 -0.60 3.33", "C -3.60 0.42 2.87", "C -3.57 1.80 3.52", "H -3.47 -0.94 6.64", "H -4.06 -1.98 5.34", "H -4.49 -0.27 5.38", "H -1.67 -1.41 4.97", "H -2.03 0.30 5.13", "H -3.47 0.53 1.78", "H -4.61 0.03 3.00", "H -4.35 2.40 3.05", "H -3.81 1.74 4.59", "H -2.63 2.33 3.41"], "nearest_atoms_of_the_slab": ["Al 0.00 0.00 0.00", "Al -3.72 -3.17 -0.12", "Al 0.80 -4.71 -0.27", "O -1.34 -1.20 -0.20", "O -4.99 -4.21 -0.64", "O -6.62 -2.20 -0.60", "O -7.57 -4.61 -0.59", "O 0.58 4.02 -0.62", "O -3.01 0.87 -0.59", "O 0.52 -3.07 -0.59", "O -0.50 -5.76 -0.58", "O 2.19 1.99 -0.59", "O -3.94 -1.53 -0.64", "O -0.36 1.55 -0.64", "O 4.10 0.06 -0.59", "O 1.46 -0.64 -0.62", "O 3.08 -2.68 -0.56", "O -2.15 -3.72 -0.59", "O 2.36 -5.30 -0.58", "Al 2.57 0.46 -1.47", "Al -4.59 1.51 -0.79", "O -3.07 -6.16 -0.58", "Al -6.38 -3.68 -1.75", "O -5.88 0.42 -0.60", "Al -5.49 -1.11 -1.45", "Al 0.79 2.52 -1.75", "O -2.29 3.52 -0.58", "Al -1.00 4.61 -0.52"]}}, "orbital_levels_from_the_vacuum_eV": {"about": "A thin slab's edges differ from a thick crystal's, and may be those of either face. An empty level within 1.2 eV of the vacuum is left out.", "r²SCAN+rVV10": {"clean_slab_over_the_whole_zone": {"highest_filled": -6.63, "lowest_empty": -1.29}, "free_adsorbate": {"highest_filled": -4.65}, "with_the_adsorbate_on_the_mesh": {"highest_filled": -5.07, "lowest_empty": -1.38, "shares_of_those_on_the_adsorbate": [0.92, 0.9]}}, "HSE06": {"clean_slab_over_the_whole_zone": {"highest_filled": -7.37}, "free_adsorbate": {"highest_filled": -5.26}, "with_the_adsorbate_on_the_mesh": {"highest_filled": -5.67, "shares_of_those_on_the_adsorbate": [0.93]}}}, "notes_on_the_results": {"doubts": ["It counts as whole, but has 1 Ta–N bond stretched by over 18%, and so has gone part of the way to a reaction."]}, "runs_below": "They are those on the slab with its adsorbate, and any that ran out of memory. The references' had like inputs, and are left out with their warnings. The first steps were stopped after six on purpose, which the DFT code can call a failure.", "run_times": ["relaxations with a learned potential, and not DFT (200 atoms): 85 s on one shared H100.", "search for poses with the learned potential PET-MAD-S 1.6.0 and D3 (200 atoms): 4,653 s on 16 vCPUs (AMD EPYC).", "r²SCAN+rVV10 first steps from several poses in the DFT code, 3 runs (200 atoms): 225 to 716 s each on 8 vCPUs (AMD EPYC).", "r²SCAN+rVV10 relaxation, 2 runs (200 atoms): 491 to 670 s each on 8 vCPUs (Intel Xeon).", "run in the DFT code that needed more memory, 2 runs: 328 to 336 s each on 8 vCPUs (AMD EPYC, Intel Xeon).", "r²SCAN+rVV10 single point, 2 runs (200 atoms): 194 to 251 s each on 16 vCPUs (AMD EPYC).", "rev-vdW-DF2 and RPBE single points (200 atoms): 61 s on 8 vCPUs (AMD EPYC).", "HSE06 single point (200 atoms): 17 s on one H200.", "ωB97M-V single point (200 atoms): 23 s on one H200."]}